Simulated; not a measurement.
{"material": "amorphous Si₃₄Te₆₆", "family": "selector and phase-change alloys", "design": {"base": "Te", "second": "Si", "second_percent": 34, "third": null, "third_percent": 0, "fourth": null, "fourth_percent": 0}, "nominal_atomic_percent": {"Si": 34.0, "Te": 66.0}, "method": "A learned potential (a NEP) cooled 6 melts of about 100 atoms (starting temperature 1200 K) at 0.7 K/ps, under 0.3 GPa, and another, PET-MAD, annealed them. r²SCAN+rVV10 then relaxed each glass's atoms and volume at 0 K. The melts were cooled under a load, which was chosen to bring six trial glasses near their measured densities. So fast a quench leaves more disorder than a real glass has, and the composition may really crystallise or unmix. VASP then calculated the cells in r²SCAN+rVV10 at one k-point, without spin. A cell counts as relaxed if no force is over 0.15 eV/Å. A learned potential proposes how the ions follow a strain or a field, and directions in which it slides are pinned. That can leave one cell's modulus a fifth too high. The moduli are Voigt's averages, an upper bound. Neighbours are counted within 0.4 Å of the sum of their covalent radii but not across four-membered rings, and their means are over the atoms. The mean bond length averages each kind of bond's median. The formation energy is from the elements' crystals and molecules, whose runs had their own cutoff and k-meshes, with no correction. The electrons' responses are plain r²SCAN's. The spectrum is of independent electrons on a finer mesh, with the empty bands raised by HSE06's shift. Tauc's line is fitted where α is 100,000 to 400,000 per cm. The index is at 1550 nm, from that spectrum alone. The index leaves out the defects' absorption, below the Tauc gap or under 0.25 eV in r²SCAN. A nearly gapless cell's index can be a fifth from the others'.", "check_against_measurements": {"summary": "Against measurements on chalcogenide films and glasses, this method's mean error, and its root-mean-square error in a change, were: density 3% low and 4% (32 cases, and 1 with no value); Young's modulus 14% low and 20% (32 cases); index 7% high and 11% (18 cases); dielectric constant κ 4% high and 24% (8 cases, and 2 with no value); Tauc gap 22% low and 29% (27 cases). Over amorphous materials of all sorts, they were 1% high and 2% for 50 bond lengths, and 1% high and 13% for 53 coordination numbers. Between like materials the Tauc gap did no better than predicting no change. There were too few cases to judge dielectric constant κ. No formation energy or thermal conductivity was compared.", "properties": {"density": {"bar": "met", "least_change_taken_as_resolved": "10%"}, "Young's modulus": {"bar": "missed, with an error in a change of 20%, against a bar of 13% and 44% for predicting no change", "least_change_taken_as_resolved": "22%"}, "refractive index": {"bar": "missed, with an error in a change of 11%, against a bar of 3.5% and 22% for predicting no change", "least_change_taken_as_resolved": "13%"}, "mean bond length": {"bar": "missed, with an error in a change of 2.7% among films, against a bar of 2% and 22% for predicting no change", "least_change_taken_as_resolved": "4%"}, "mean coordination number": {"bar": "missed, with an error in a change of 13% (15% among films), against a bar of 10% and 69% for predicting no change", "least_change_taken_as_resolved": "17%"}}, "failed": {"Tauc gap, between like materials": "an error in a change of 29%, against a bar of 9% and 24% for predicting no change"}}, "remarks": ["Tauc's line is fitted to the cells' mean r²SCAN spectrum of independent electrons, raised by that much, where α is 100,000 to 400,000 cm⁻¹."], "density_g_per_cm3": {"mean": 4.394, "standard_error": 0.015, "cells": 6}, "youngs_modulus_gpa": {"mean": 18.884, "standard_error": 0.527, "cells": 6}, "refractive_index": {"mean": 2.931, "standard_error": 0.01, "cells": 4}, "static_dielectric_constant": {"mean": 10.604, "standard_error": 0.231, "cells": 4}, "tauc_gap_ev": {"mean": 1.229, "standard_error": 0.044, "cells": 4}, "mean_coordination": {"mean": 2.7, "standard_error": 0.01, "cells": 6}, "mean_bond_length_angstrom": {"mean": 2.54, "standard_error": 0.003, "cells": 6}, "formation_energy_ev_per_atom": {"mean": 0.02, "standard_error": 0.004, "cells": 6}, "reuss_lower_bound_on_youngs_modulus_gpa": 17.104, "neighbours": {"Si": {"Si": {"number": 0.804, "median_distance_angstrom": 2.357}, "Te": {"number": 3.196, "median_distance_angstrom": 2.533}}, "Te": {"Si": {"number": 1.646, "median_distance_angstrom": 2.533}, "Te": {"number": 0.384, "median_distance_angstrom": 2.8}}}, "spectrum": {"note": "Near and below the gap it includes the defect states that so fast a quench leaves.", "photon_energy_ev": [0.2, 0.7, 1.2, 1.7, 2.2, 2.7, 3.2, 3.7, 4.2], "epsilon_2": [0.0, 0.077, 0.392, 1.666, 4.593, 7.074, 8.182, 8.501, 8.965]}, "notes_on_the_results": {"remarks": ["HSE06's highest filled and lowest empty levels at Γ, which may be a defect's, lie 1.33, 0.80, 1.19, 1.21 eV apart in the cells. It puts the six levels on each side of the gap 0.44 eV further apart, on average, than r²SCAN does.", "The cells' own indices are 2.907, 2.925, 2.950, 2.942, and those cells' mean density is 4.380 g/cm³."]}, "run_times": ["melt and quench on a learned NEP in LAMMPS, and an anneal on PET-MAD-S 1.6, 6 runs (100 atoms): 992 to 1,438 s each on 4 vCPUs (AMD EPYC).", "r²SCAN+rVV10 relaxation in VASP, 6 runs (100 atoms): 661 to 2,098 s each on 16 vCPUs (AMD EPYC, Intel Xeon).", "r²SCAN response to a field in VASP, 4 runs (100 atoms): 1,040 to 3,485 s each on 16 vCPUs (AMD EPYC, Intel Xeon).", "r²SCAN+rVV10 force constants in VASP, 4 runs (100 atoms): 729 to 1,622 s each on 16 vCPUs (AMD EPYC, Intel Xeon).", "r²SCAN+rVV10 elastic constants in VASP, 6 runs (100 atoms): 827 to 1,569 s each on 16 vCPUs (AMD EPYC, Intel Xeon).", "HSE06 levels in VASP, 4 runs (100 atoms): 139 to 400 s each on 16 vCPUs (AMD EPYC, Intel Xeon).", "r²SCAN optical spectrum in VASP, 4 runs (100 atoms): 424 to 1,077 s each on 16 vCPUs (AMD EPYC, Intel Xeon)."]}